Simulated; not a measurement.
{"formula": "Ag14ZnSn", "space_group": "Amm2", "property": "Bader charges", "method": {"name": "r²SCAN, with Bader's analysis of the density", "program": "our DFT code", "known_error": "In our tests on over 100 crystals, our DFT code's and VASP's mean charges of an element differed by 0.01 e in the median, and by about 0.3 e at most, in perchlorates, where our DFT code's match a calculation with all the electrons."}, "notes": ["Sites are numbered by element in the order of the structure's list, and are given only where an element's atoms differ by 0.05 e or more.", "A Bader charge is not an oxidation state: in a salt it's usually smaller, and in an alloy it also counts how the atoms share the space.", "Our own script averages the atoms' charges, and gives any maximum of the density on a bond between two like atoms of a non-metal or metalloid to those atoms.", "Electrons between the atoms, as in an electride, count as an atom's unless the density has a maximum there.", "The values leave out spin–orbit coupling.", "The remaining notes are on the crystal's structure and ground state.", "r²SCAN puts grey tin, the reference for Sn, about 0.1 eV per atom too far below white tin, the metal (against the real difference in Mehl et al., arXiv:2010.07168). So a metal's formation energy can be about 0.1 eV too high for each Sn atom, as our fit to measured intermetallics also finds, with a wide scatter. That changes its energy above the hull only where elemental Sn is a competing phase."], "structure": {"cell": {"a": 9.511, "b": 5.833, "c": 10.087}, "sites": [["Ag", "2a", 0, 0, 0], ["Ag", "2a", 0, 0, 0.5005], ["Ag", "4c", 0.2448, 0, 0.1665], ["Ag", "4c", 0.2513, 0, 0.6687], ["Ag", "4d", 0, 0.2487, 0.7505], ["Ag", "4e", 0.5, 0.2488, 0.0837], ["Ag", "8f", 0.2487, 0.2461, 0.9177], ["Zn", "2b", 0.5, 0, 0.8329], ["Sn", "2b", 0.5, 0, 0.3336]], "relaxed_in": "r²SCAN", "starting_structure": "a calculated one from the Alexandria database"}, "values": {"mean_charges_e": {"Ag": -0.04, "Zn": 0.25, "Sn": 0.26}, "charges_of_unlike_sites_e": {"Ag1": -0.01, "Ag2": -0.01, "Ag3": -0.02, "Ag4": -0.03, "Ag5": 0.0, "Ag6": -0.09, "Ag7": -0.05}, "mean_basin_volumes_Å3": {"Ag": 17.5, "Zn": 14.6, "Sn": 19.9}}, "ground_state": {"method": "r²SCAN", "program": "our DFT code", "energy_above_hull_meV_per_atom": 21, "magnetic_order": "none"}, "run_times": {"this_property": ["Our DFT code, r²SCAN single point with Bader charges (16 atoms, 864 k-points): 2.0 min on 16 vCPUs (Intel Xeon)."]}}